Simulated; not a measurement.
{"formula": "Ca2PtAuAl4", "space_group": "Amm2", "property": "Mössbauer parameters", "of": {"nucleus": "197Au"}, "method": {"name": "r²SCAN", "program": "dft", "known_error": "Those of linear gold(I) were 11 to 38% too small, and those of square-planar gold(III) up to 1.9 mm/s off, most of all where the measured one is near zero."}, "notes": ["Spin–orbit coupling is left out, which can move the gradients at and beside Pt and Au. In our tests it moved some heavy elements' by next to nothing, and Bi's in Bi₂Se₃ by over half.", "The line was fitted to shifts from −1.47 to +2.45 mm/s, so one outside that range may be further off."], "structure": {"cell": {"a": 7.212, "b": 4.236, "c": 10.527}, "sites": [["Ca", "2a", 0, 0, 0], ["Ca", "2b", 0.5, 0, 0.1222], ["Pt", "2a", 0, 0, 0.2765], ["Au", "2b", 0.5, 0, 0.8428], ["Al", "4c", 0.1887, 0, 0.7173], ["Al", "4c", 0.3003, 0, 0.4034]], "relaxed_in": "r²SCAN", "starting_structure": "a calculated one from the Open Quantum Materials Database"}, "values": {"sites": {"Au": {"isomer_shift_mm_per_s": null, "quadrupole_splitting_mm_per_s": -1.09, "Vzz_1e21_V_per_m2": -9.55, "asymmetry": 0.71, "Vzz_axis": "along b"}}}, "ground_state": {"method": "r²SCAN", "program": "dft", "energy_above_hull_meV_per_atom": 26, "magnetic_order": "none"}, "notes_on_the_results": {"notes": ["The parameters are for atoms at rest. Velocities are for the γ ray of 77.3 keV. The splitting has the sign of eQVzz, for the ground level's tabulated quadrupole moment Q of +547 mb (Stone, IAEA, INDC(NDS)-0833, 2021).", "At Au the isomer shift comes out as +5.50 mm/s.", "By Löwdin's projections in the DFT code, Au's d orbitals hold 9.52 electrons, and dxy + dx²−y² − (dxz + dyz)/2 − dz² is +0.01, with z along the axis of Vzz. These counts move charge from anions to cations, so they compare only between sites with like neighbours, and to about 0.03 electron. A positive imbalance makes Vzz more positive, but uneven p orbitals, which aren't counted, often outweigh it.", "The isomer shift is against a source in Pt, from the density at the nucleus by a straight line that is fitted to the measured shifts of 12 sites. It misses those by nearly a fifth of their range, so the shift isn't given as a value."]}, "run_times": {"this_property": ["r²SCAN single point with electric field gradients (8 atoms, 2,520 k-points): 2.7 min on 4 vCPUs (Intel Xeon).", "r²SCAN single point with electric field gradients on a coarser k-mesh as a check (8 atoms, 1,344 k-points): 38 s on 4 vCPUs (Intel Xeon).", "r²SCAN single point (8 atoms, 576 k-points): 32 s on 4 vCPUs (AMD EPYC).", "Together these used 16 vCPU-minutes."]}}